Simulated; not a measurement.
{"formula": "Ca3MnN3", "space_group": "Cmcm", "property": "orbital make-up of the electronic states", "method": {"name": "r²SCAN, with Löwdin's projections of the states", "program": "our DFT code", "known_error": "In our tests on 61 crystals, our DFT code and VASP agreed within 0.05 eV on a centre and 1 point on a share nine times in ten, but another choice of orbitals often changes a share by 10 to 60% of itself, and typically moves a centre by 0.1 eV, or by 0.3 for an early metal's d and 0.7 for a metal's p."}, "notes": ["Our DFT code projects the states on free atoms' orbitals, made orthogonal by Löwdin's method, and our own script averages over energy, so counts and shares are approximate.", "A shell's centre is the mean energy of the middle 80% of its filled states, over all its element's atoms, and its marks are the means around their 10% and 90% points. Its count includes its share of the bonds, so a formally empty shell has one too.", "What a shell has below the lowest energy that is counted, as in the 2s bands of N, O and F, is left out, so its count can be short.", "Energies are from the valence-band top, and states are counted down to −12 eV. A shell may have gaps between its marks, so its centre is a mean and needn't be a level. Weight in a distant band can pull a mark far out, and the centre too.", "The shares of the highest filled and the lowest empty state are means over any states that are degenerate with them. Those within 0.3 eV can differ, since a flatter band nearby can outweigh that state.", "The rest of the states lies in shells that aren't named, such as most elements' outer s, or in no orbital, as between the atoms. Most metals' empty p shells aren't projected on, so their neighbours' counts and shares take in part of that weight.", "The empty d shell of Ca is projected on for the shares, and not for the counts.", "The d shell of Ca is wide enough to take in part of the neighbours' states, so its weight in the filled states can be too high.", "The remaining notes are on the crystal's structure and ground state.", "r²SCAN can choose the wrong magnetic order, or give one to a crystal that really has none."], "caution": "The crystal's structure or ground state is in some doubt; see the notes after the results.", "values": {"filled_shells": {"Mn 3d": {"electrons_per_atom": 5.4, "centre_eV": -2.93, "lower_mark_eV": -4.8, "upper_mark_eV": -0.6}, "N 2p": {"electrons_per_atom": 4.6, "centre_eV": -3.28, "lower_mark_eV": -4.6, "upper_mark_eV": -1.7}}, "shares_within_0.3_eV_of_the_valence_band_top_percent": {"N 2p": 47, "Mn 3d": 40, "Ca 3d": 10, "the rest": 3}, "shares_within_0.3_eV_of_the_conduction_band_bottom_percent": {"Ca 3d": 41, "Mn 3d": 27, "N 2p": 18, "the rest": 14}, "shares_of_the_highest_filled_state_percent": {"N 2p": 55, "Mn 3d": 39, "Ca 3d": 4, "the rest": 2}, "shares_of_the_lowest_empty_state_percent": {"Ca 3d": 42, "Mn 3d": 24, "N 2p": 16, "the rest": 18}}, "structure": {"cell": {"a": 8.337, "b": 10.183, "c": 5.012}, "sites": [["Ca", "4c", 0, 0.1078, 0.25], ["Ca", "8g", 0.2123, 0.384, 0.25], ["Mn", "4c", 0, 0.6995, 0.25], ["N", "4c", 0, 0.8745, 0.25], ["N", "8g", 0.1921, 0.6255, 0.25]], "relaxed_in": "r²SCAN", "starting_structure": "a calculated one from the Materials Project"}, "ground_state": {"method": "r²SCAN", "program": "our DFT code", "energy_above_hull_meV_per_atom": 0, "magnetic_order": "antiferromagnetic"}, "notes_on_the_results": {"notes": ["The remaining notes are on the crystal's structure and ground state.", "Without a U, the gap in r²SCAN of a compound with moments on an open d shell can be several times too narrow."]}, "run_times": {"this_property": ["Our DFT code, r²SCAN single point with density of states, 2 runs (14 atoms, 150 k-points, 891-point k-mesh for the density of states, spin-polarised): 44 to 45 s each on 16 vCPUs (AMD EPYC).", "Of these, the runs added for the analysis of the shells used 12 vCPU-minutes.", "Of these, the runs added for the analysis of the band edges used 12 vCPU-minutes."]}}